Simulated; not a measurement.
{"formula": "Y2PtAg", "space_group": "Fm-3m", "property": "optical response and colour of a metal", "method": {"name": "r²SCAN", "program": "dft", "known_error": "In our tests on 21 metals, its reflectance near 633 nm missed the measured one by 4 percentage points in the median, but by 19 to 28 in copper, TiN and AuAl₂, and in an earlier test by 38 in VN."}, "notes": ["The spectrum is that of independent particles, without local fields or spin–orbit coupling. The free electrons' damping isn't calculated, but taken as 0.1 eV. The transitions between bands are smeared by 0.1 eV, and their lifetimes, which would smooth peaks and dips, are left out.", "A reflectance is a flat surface's at normal incidence, and the colour is that of its mirror reflection in daylight. They and ε are means over polarisations. The film is free-standing and has that mean ε, and the sunlight is AM1.5G. The sphere is far smaller than the wavelength, and a value for a range is a mean over photon energy.", "r²SCAN puts the filled d bands of Ag too high, so any transitions from them begin too low, in a true metal by some tenths of an eV.", "The lowest plasmon is taken as the first energy at which ε₁ rises through zero with an ε₂ under 2, or under 5 if that zero is sharp. The strongest peak of energy loss can lie far higher. Over 8 eV ε₁ often grazes zero, so the plasmon can be many eV wide, and another zero could have counted. Its energy hasn't been tested against measurement."], "values": {"unscreened_plasma_energy_of_free_electrons_eV": 5.22, "lowest_plasmon_eV": 11.34, "interband_onset_eV": null, "reflectance_percent": {"450 nm": 25, "550 nm": 29, "633 nm": 58, "650 nm": 65}, "permittivity_at_633_nm": {"ε1": -3.8, "ε2": 3.5}, "interband_ε2": {"0.5 eV": 106, "0.75 eV": 38, "1 eV": 17, "1.25 eV": 11, "1.5 eV": 7.3, "2 eV": 3.2, "3 eV": 4.9, "5 eV": 9.8}, "plasmonic_quality_−ε1/ε2_at_633_nm": 1.1, "colour_CIELAB": {"L*": 65, "a*": 15, "b*": 12, "C*": 20}, "sunlight_absorbed_by_an_opaque_piece_percent": 38, "daylight_through_a_10_nm_film_percent": 62, "absorption_of_a_small_sphere_in_water_um2_per_um3": {"400 to 700 nm": 33, "700 to 1350 nm": 5.6}, "mean_interband_ε2_from_800_to_2500_nm": 29}, "structure": {"cell": {"a": 7.083}, "sites": [["Y", "8c", 0.25, 0.25, 0.25], ["Pt", "4a", 0, 0, 0], ["Ag", "4b", 0.5, 0.5, 0.5]], "relaxed_in": "r²SCAN", "starting_structure": "a calculated one from the Alexandria database"}, "ground_state": {"method": "r²SCAN", "program": "dft", "energy_above_hull_meV_per_atom": 36, "magnetic_order": "none"}, "notes_on_the_results": {"notes": ["The mean ε₁ first rises through zero at 2.22 eV, but with an ε₂ of 4.6 that is too damped to count as a plasmon. With such a loss a zero counts only if its width is under a fifth of its energy, and this one's width is 1.08 eV. The lowest zero that is sharp, or has little loss, is the plasmon at 11.34 eV.", "Up to 8 eV, the mean ε₂ of the transitions between bands has local peaks of 107 at 0.5 eV, 12 at 4.7 eV and 9.0 at 6.2 eV. It is already over 1 at 0.3 eV, the lowest energy that is looked at, so no onset is given. A clear window, in which it stays under 1 just above the plasmon, is looked for only where the plasmon lies under 5 eV.", "Between 0.5 and 5 eV, a small sphere of it in water absorbs with its most prominent peak at 1.98 eV, where its cross-section for each volume is 60 μm² per μm³ and ε is −3.4 + 3.5i. The sphere's plasmon needs ε₁ near −3.5 and a small ε₂.", "The remaining notes are on the crystal's structure and ground state.", "The crystal lies 36 meV per atom above another structure of this formula, one built by analogy with a form of Nd₂PtAg, in space group P2_1/m."]}, "run_times": {"this_property": ["r²SCAN single point with independent-particle optics (4 atoms, 9×9×9 k-mesh, 71 bands, k·p interpolation between the k-points): 26 s on 4 vCPUs (Intel Xeon)."]}}